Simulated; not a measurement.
{"material": "AlN with Gd on 33.3% of the cation sites, as a (0001) film at -2% biaxial strain", "wanted": "its permittivity, stiffness and piezoelectric constants", "series": ["AlN with 16 X on cation sites, in a cell of 48 formula units, as a film at -2% strain: the element X changes", "AlN with n Gd on cation sites, in a cell of 48 formula units, as a film at -2% strain: the number n changes", "AlN with 16 Gd on cation sites, in a cell of 48 formula units, as a film: the strain changes"], "method": "Plane-wave PAW DFT in our DFT code, at 0 K, in a neutral periodic cell of 48 formula units, Al32Gd16N48, with a smooth cutoff centred at 570 eV (510 in HSE06). Structures were searched with the learned potential PET-MAD, and relaxed on the forces of r²SCAN+rVV10. The cations are in one fixed quasi-random arrangement. The film is a bulk cell with no surfaces, whose plane is held at this strain from the same composition's stress-free wurtzite phase (positive is tensile). Its height is free. The 4f shell of Gd is held in the core. Values in r²SCAN, PBEsol and LDA are each relaxed again in that functional, on its own lattice. Gaps are between the last filled and the first empty level on four k-points that include Γ, after a search for lower electronic states, and HSE06's are on the r²SCAN+rVV10 structures. Optical permittivities and Born charges are by perturbation theory, on k-points that our DFT code refines. The ions' harmonic response, the stiffness and the Berry phases are by finite differences on the k-point (¼, ¼, ¼).", "definitions": "Permittivities are relative and at fixed strain, stiffnesses are at fixed field, and piezoelectric constants are the proper ones. All are those of one domain, with no part from moving walls, hopping defects or a change of phase. Axis 3 is c, from a cation to the anion that it bonds along c, and the tensors are averaged about it. d33f = e33/C33 and e31f = e31 − e33·C13/C33 are a clamped film's, kt² = e33²/(e33² + ε₀·ε33·C33), and the sound speed is the longitudinal one at open circuit. Stiffnesses are the slopes of the stress in the strained state, and C13 is that of σ3. The effective polar frequency is that at which one vibration with all the Born charges' strength would give the ions' part of the permittivity. The shifts are means along axis 3, for a field or a strain along it, and linearity is tested only there. Coordinations are Hoppe's effective ones.", "known_errors": ["Mean errors of r²SCAN+rVV10 against measurements at room temperature, with marks that were set beforehand: undoped wurtzites' stiffness, 5% on 15 values (mark 10%); undoped wurtzites' piezoelectric constants, 17% on 6 values (mark 20%); undoped wurtzites' static permittivity, 8% on 5 values (mark 15%); AlScN's stiffness, 5% on 14 values (mark 10%) and 8% on 6 changes with doping (mark 50%); AlScN's piezoelectric constants e, 10% on 11 values (mark 20%) and 22% on 2 changes with doping (mark 50%); AlScN's piezoelectric constants d, 13% on 7 values (mark 30%); d33 in wurtzite alloys other than AlScN, 57% on 4 values (mark 30%), which misses; their gain in d33, 37% on 6 changes with doping (mark 50%); AlN alloys' coupling, 36% on 7 values (mark 30%) and 65% on 2 changes with doping (mark 50%), which misses; AlN alloys' sound speed, 6% on 5 values (mark 7%) and 20% on 3 changes with doping (mark 50%); AlN alloys' static permittivity, 19% on 8 values (mark 20%); wurtzites' optical permittivity, 12% on 11 values (mark 10%) and 37% on 5 changes with doping (mark 50%), which misses.", "For AlN and its alloys alone, the sizes were off by these amounts: static permittivity −35 to +15% (9 values); constants e −13 to +24% (14 values); constants d −22 to +28% (9 values); coupling −4 to +94% (7 values); stiffness −16 to +14% (19 values); optical permittivity −6 to −3% (3 values).", "Most alloys' measured values are films' or resonators', and laboratories differ by up to about half, so that error may not all be the method's. Strained films, GaN's piezoelectric constants and hosts other than AlN, GaN and ZnO weren't checked against measurements.", "Against denser k-meshes, in three alloys, the semilocal permittivities, stiffnesses and e33 moved by 0.2% at most, and the shears' e by under 2%.", "In 8 polar cells VASP, along our DFT code's patterns of shifts, differed on average by 12.6% in the ions' part of ε33, 1.2% in e33 and 0.3% in C33.", "In 12 nitride alloys, the standard deviation between two or three quasi-random arrangements was 0 to 8% in e33, 1 to 12% in d33f and 0 to 5% in ε33."], "phases": {"wurtzite": {"static_permittivity_33": {"r²SCAN+rVV10": 12.75, "r²SCAN": 12.82, "PBEsol": 13.4, "LDA": 13.15}, "static_permittivity_11": {"r²SCAN+rVV10": 10.9, "r²SCAN": 10.87, "PBEsol": 11.43, "LDA": 11.33}, "optical_permittivity_33": {"r²SCAN+rVV10": 5.5, "r²SCAN": 5.47, "PBEsol": 6.02, "LDA": 5.97}, "optical_permittivity_11": {"r²SCAN+rVV10": 5.46, "r²SCAN": 5.42, "PBEsol": 5.98, "LDA": 5.95}, "e33_C_per_m2": {"r²SCAN+rVV10": 1.31, "r²SCAN": 1.25, "PBEsol": 1.39, "LDA": 1.45}, "e31_C_per_m2": {"r²SCAN+rVV10": -0.86, "r²SCAN": -0.83, "PBEsol": -0.84, "LDA": -0.88}, "e15_C_per_m2": {"r²SCAN+rVV10": -0.68, "r²SCAN": -0.64, "PBEsol": -0.66, "LDA": -0.69}, "d33f_pm_per_V": {"r²SCAN+rVV10": 4.89, "r²SCAN": 4.7, "PBEsol": 5.54, "LDA": 5.53}, "e31f_C_per_m2": {"r²SCAN+rVV10": -1.48, "r²SCAN": -1.41, "PBEsol": -1.53, "LDA": -1.61}, "thickness_coupling_kt2_percent": {"r²SCAN+rVV10": 5.4, "r²SCAN": 4.9, "PBEsol": 6.1, "LDA": 6.4}, "C33_GPa": {"r²SCAN+rVV10": 268, "r²SCAN": 266, "PBEsol": 250, "LDA": 262}, "C11_GPa": {"r²SCAN+rVV10": 249, "r²SCAN": 251, "PBEsol": 237, "LDA": 245}, "C12_GPa": {"r²SCAN+rVV10": 134, "r²SCAN": 132, "PBEsol": 129, "LDA": 135}, "C13_GPa": {"r²SCAN+rVV10": 127, "r²SCAN": 124, "PBEsol": 124, "LDA": 132}, "C44_GPa": {"r²SCAN+rVV10": 52, "r²SCAN": 54, "PBEsol": 50, "LDA": 50}, "sound_speed_along_c_km_per_s": {"r²SCAN+rVV10": 7.09, "r²SCAN": 7.07, "PBEsol": 6.89, "LDA": 6.98}, "gap_eV": {"r²SCAN+rVV10": 3.05, "r²SCAN": 3.07, "PBEsol": 2.56, "LDA": 2.63, "HSE06": 3.76}, "lattice_constants_A": {"r²SCAN+rVV10": [3.283, 5.341], "r²SCAN": [3.289, 5.35], "PBEsol": [3.287, 5.331], "LDA": [3.26, 5.288]}, "what_explains_them_in_r²SCAN+rVV10": {"c_over_a": 1.627, "mean_u": 0.3805, "least_and_most_buckling_of_a_column_A": [0.34, 0.86], "volume_per_cation_site_A3": 24.92, "density_g_per_cm3": 5.625, "by_element": {"Al": {"coordination": 3.9, "bond_A": 1.91, "bader_charge_e": 2.48, "born_charge_11_33_e": [2.63, 2.74], "shift_against_N_pm_per_MV_per_cm": 0.27, "shift_against_N_pm_per_percent_of_strain": 0.53}, "Gd": {"coordination": 4.0, "bond_A": 2.245, "bader_charge_e": 1.84, "born_charge_11_33_e": [3.26, 3.34], "shift_against_N_pm_per_MV_per_cm": 0.44, "shift_against_N_pm_per_percent_of_strain": 2.02}, "N": {"coordination": 3.3, "bond_A": 1.951, "bader_charge_e": -2.27, "born_charge_11_33_e": [-2.84, -2.94]}}, "mean_stress_in_the_plane_GPa": -5.2, "effective_polar_frequency_11_33_per_cm": [530, 476], "ions'_part_of_the_permittivity_33": {"linear": 7.25, "between fields of ±1 MV/cm": 7.23}, "with_the_ions_clamped": {"e33_C_per_m2": -0.7, "C33_GPa": 377}, "ions'_part_of_e33_C_per_m2": {"linear": 2.01, "between strains of ±0.5%": 2.01}}}}, "changes": {"from": "AlN with Gd on 33.3% of the cation sites, as a (0001) film at 0% biaxial strain", "the wurtzite phase's static permittivity along c": {"r²SCAN+rVV10": -1.02, "r²SCAN": -1.06, "PBEsol": -1.09, "LDA": -1.02, "methods_agree_on_the_sign": "yes"}, "the wurtzite phase's e33, in C/m²": {"r²SCAN+rVV10": -0.5, "r²SCAN": -0.5, "PBEsol": -0.54, "LDA": -0.56, "methods_agree_on_the_sign": "yes"}, "the wurtzite phase's d33 with its plane clamped, in pm/V": {"r²SCAN+rVV10": -2.71, "r²SCAN": -2.68, "PBEsol": -3.25, "LDA": -3.19, "methods_agree_on_the_sign": "yes"}, "the wurtzite phase's thickness coupling kt², in %": {"r²SCAN+rVV10": -4.8, "r²SCAN": -4.6, "PBEsol": -5.6, "LDA": -5.8, "methods_agree_on_the_sign": "yes"}, "the wurtzite phase's C33, in GPa": {"r²SCAN+rVV10": 30, "r²SCAN": 28, "PBEsol": 30, "LDA": 32, "methods_agree_on_the_sign": "yes"}}, "r²SCAN+rVV10_structure_of_the_wurtzite_phase": {"cell_A": [[9.848, 0.0, 0.0], [0.0, 11.372, 0.0], [0.0, 0.0, 10.681]], "fractional_positions": {"Al": "0.9989 0.0171 0.9921; 0.1677 0.2414 0.9984; 0.9969 0.1558 0.2413; 0.9935 0.0146 0.5019; 0.1461 0.2581 0.5018; 0.9915 0.1709 0.7467; 0.1586 0.4120 0.7501; 0.9908 0.6761 0.2711; 0.1575 0.9325 0.2656; 0.9866 0.4974 0.5186; 0.9878 0.6687 0.7441; 0.1541 0.9199 0.7508; 0.3319 0.1706 0.2633; 0.5094 0.4060 0.2569; 0.5192 0.2511 0.4826; 0.3321 0.4919 0.0109; 0.4989 0.7432 0.9919; 0.5199 0.9246 0.2617; 0.5224 0.7507 0.5058; 0.5126 0.9069 0.7363; 0.8287 0.2437 0.9819; 0.6775 0.1570 0.2639; 0.6845 0.9952 0.4981; 0.8347 0.2486 0.5070; 0.6757 0.1585 0.7312; 0.8296 0.4119 0.7405; 0.6497 0.4982 0.9907; 0.8457 0.9226 0.2622; 0.6836 0.5026 0.5092; 0.8314 0.7518 0.5110; 0.6734 0.6684 0.7388; 0.8420 0.9234 0.7388", "Gd": "0.1525 0.4053 0.2467; 0.9861 0.4873 0.9807; 0.1324 0.7600 0.0173; 0.1599 0.7604 0.4949; 0.3383 0.9864 0.0144; 0.5126 0.2556 0.0190; 0.3502 0.0094 0.4847; 0.3268 0.1604 0.7408; 0.5130 0.4088 0.7463; 0.3449 0.6751 0.2337; 0.3389 0.4888 0.4916; 0.3365 0.6757 0.7646; 0.6695 0.9985 0.9976; 0.8244 0.4079 0.2579; 0.8109 0.7567 0.9900; 0.6700 0.6722 0.2552", "N": "0.0011 0.9999 0.1820; 0.1651 0.2177 0.1779; 0.9907 0.1726 0.4301; 0.1321 0.4156 0.4532; 0.0003 0.0113 0.6828; 0.1366 0.2588 0.6804; 0.9996 0.1773 0.9313; 0.1862 0.4000 0.9399; 0.9875 0.5314 0.1872; 0.1479 0.7681 0.2388; 0.9726 0.6529 0.4491; 0.1457 0.9479 0.4360; 0.9954 0.4993 0.7053; 0.1400 0.7601 0.7095; 0.9799 0.6641 0.9153; 0.1474 0.9372 0.9274; 0.3426 0.0023 0.2392; 0.5093 0.2384 0.2313; 0.3258 0.2098 0.4406; 0.5437 0.4114 0.4330; 0.3326 0.9662 0.6961; 0.5210 0.2279 0.6587; 0.3287 0.1683 0.9491; 0.4873 0.4311 0.9482; 0.3501 0.4754 0.1958; 0.5165 0.7906 0.1594; 0.3635 0.6804 0.4469; 0.5407 0.9023 0.4347; 0.3138 0.4905 0.6975; 0.5268 0.7534 0.6776; 0.3299 0.6594 0.9883; 0.5059 0.8870 0.9089; 0.6810 0.0015 0.2152; 0.8323 0.2254 0.1684; 0.6813 0.1603 0.4420; 0.8347 0.4110 0.4704; 0.6749 0.9961 0.6811; 0.8330 0.2475 0.6856; 0.6777 0.1702 0.9073; 0.7918 0.4003 0.9222; 0.6458 0.4900 0.1685; 0.8544 0.7689 0.2012; 0.6778 0.6636 0.4624; 0.8462 0.9160 0.4468; 0.6912 0.5126 0.6824; 0.8333 0.7577 0.6927; 0.6357 0.6493 0.9183; 0.8569 0.9352 0.9155"}}, "run_times": ["one phase's search with PET-MAD, and its r²SCAN+rVV10 relaxations in our DFT code (96 atoms): 196 s on 4 vCPUs (AMD EPYC).", "one phase's search with PET-MAD, and its r²SCAN+rVV10 relaxations in our DFT code (96 atoms): 197 s on 8 vCPUs (AMD EPYC).", "one phase's r²SCAN+rVV10 relaxations in our DFT code as a clamped film, with starts and steps from PET-MAD (96 atoms): 136 s on 8 vCPUs (AMD EPYC).", "r²SCAN+rVV10 relaxations and responses to fields and strains, for 1 phase, in our DFT code (96 atoms): 757 s on 16 vCPUs (AMD EPYC).", "the phases relaxed again in r²SCAN, in our DFT code, with steps from PET-MAD (96 atoms): 61 s on 8 vCPUs (AMD EPYC).", "r²SCAN relaxations and responses to fields and strains, for 1 phase, in our DFT code (96 atoms): 367 s on 16 vCPUs (AMD EPYC).", "the phases relaxed again in PBEsol, in our DFT code, with steps from PET-MAD (96 atoms): 57 s on 8 vCPUs (AMD EPYC).", "PBEsol relaxations and responses to fields and strains, for 1 phase, in our DFT code (96 atoms): 327 s on 16 vCPUs (AMD EPYC).", "the phases relaxed again in LDA, in our DFT code, with steps from PET-MAD (96 atoms): 65 s on 8 vCPUs (AMD EPYC).", "LDA relaxations and responses to fields and strains, for 1 phase, in our DFT code (96 atoms): 285 s on 16 vCPUs (AMD EPYC).", "HSE06 single points in our DFT code, with a search for lower electronic states (96 atoms): 10 s on one H200."]}